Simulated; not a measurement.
{"formula": "K2ThI6", "space_group": "P-31m", "property": "electric field gradients and quadrupole couplings", "method": {"name": "r²SCAN+rVV10", "program": "dft", "known_error": "In our tests on 74 crystals, 83 quadrupole couplings of various elements lay typically 10% from the measured ones, and within 25% four times in five, though small ones can be far off."}, "notes": ["The gradients are for atoms at rest. Vzz is the tensor's principal value of largest size. A coupling is the size of eQVzz/h, for the isotope's tabulated quadrupole moment Q (Stone, IAEA, INDC(NDS)-0833, 2021).", "Spin–orbit coupling is left out, which can move the gradients at and beside Th and I. In our tests it moved some heavy elements' by next to nothing, and Bi's in Bi₂Se₃ by over half.", "We haven't compared a gradient at Th with measurement, so the known error doesn't cover it.", "The remaining notes are on the crystal's structure and ground state.", "The gap of a halide in r²SCAN+rVV10 is typically 25 to 35% too narrow, by our tests.", "With spin–orbit coupling a gap in r²SCAN+rVV10 is usually too narrow, so it needn't be nearer the real one than the gap without."], "values": {"sites": {"K": {"Vzz_1e21_V_per_m2": 0.41, "asymmetry": 0.0, "isotope": "39K", "quadrupole_coupling_size_MHz": 0.605, "highest_NQR_line_MHz": 0.302}, "Th": {"Vzz_1e21_V_per_m2": -0.9, "asymmetry": 0.0, "isotope": "229Th", "quadrupole_coupling_size_MHz": 67.3, "highest_NQR_line_MHz": 20.2}, "I": {"Vzz_1e21_V_per_m2": 10.8, "asymmetry": 0.1, "Vzz_axis": "towards a neighbouring Th", "isotope": "127I", "quadrupole_coupling_size_MHz": 180, "highest_NQR_line_MHz": 53.9}}}, "structure": {"cell": {"a": 8.413, "c": 7.035}, "sites": [["K", "2c", "1/3", "2/3", 0], ["Th", "1a", 0, 0, 0], ["I", "6k", 0.2974, 0, 0.2562]], "relaxed_in": "r²SCAN+rVV10", "starting_structure": "a calculated one, made by putting other elements into a structure from the Materials Project or the Crystallography Open Database and relaxing it with the learned potential PET-OMat"}, "ground_state": {"method": "r²SCAN+rVV10", "program": "dft", "energy_above_hull_meV_per_atom": 38, "magnetic_order": "none"}, "notes_on_the_results": {"notes": ["Among the atoms of I, Vzz lies along 3 different directions.", "By Löwdin's projections, I's p orbital along the axis of Vzz holds 1.71 electrons, and the two across it 1.85 each on average. These counts move charge from anions to cations, so they compare only between sites with like neighbours, and to about 0.03 electron. In our tests an imbalance of under 0.2 electron followed the gradient poorly.", "The remaining notes are on the crystal's structure and ground state.", "The crystal lies 38 meV per atom above another structure of this formula, one from Alexandria in space group P2_1/c."]}, "run_times": {"this_property": ["r²SCAN+rVV10 single point with electric field gradients (9 atoms, 96 k-points): 23 s on 4 vCPUs (Intel Xeon).", "r²SCAN+rVV10 single point (9 atoms, 96 k-points): 30 s on 4 vCPUs (Intel Xeon).", "Together these used 3.5 vCPU-minutes."]}}